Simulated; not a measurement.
{"formula": "InMoO4F", "space_group": "C2/m", "property": "Seebeck coefficient against doping and temperature", "of": {"carriers": "holes"}, "method": {"name": "Boltzmann equation at a constant relaxation time, on HSE06's bands with spin–orbit coupling, as our own script fitted them to its levels and r²SCAN's", "program": "The DFT code and BoltzTraP2 26.3.1", "known_error": "In our only tests with gaps over 1 eV in r²SCAN, on three oxides and TiCoSb, whose gaps reach 2.2 eV, it fell short of all 14 measured coefficients, typically by a third."}, "notes": ["BoltzTraP2 interpolated the bands from 215 k-points that symmetry leaves distinct, and misses further points near the edges by about 1 meV.", "Each mass is that of one parabolic band with as many holes and the same conductivity or Seebeck coefficient.", "The values without an axis are for grains of all orientations side by side. In so low a symmetry the axes are the conductivity's principal ones, which are found anew at each doping and temperature.", "While one sign of carrier conducts, the coefficient depends on how the relaxation time changes with energy, and not on its length. The second set of values has scattering in proportion to the density of states, which in doped crystals missed measurements by more, nearly always falling short, and sometimes had the wrong sign.", "Doping only moves the Fermi level in the static crystal's bands, which is crude at 10²¹ per cm³. Phonon drag and polarons are left out, and whether the crystal can be so doped or so heated isn't calculated.", "The remaining notes are on the crystal's structure and ground state.", "In a wide-gap oxide of Ti, V, Nb, Ta, Mo or W, the gap in r²SCAN is typically 0 to 15% below the measured edge of absorption, by our tests."], "caution": "Some of these results are doubtful; see the notes after them.", "values": {"net_doping_per_cm3": [1e+18, 1e+19, 1e+20, 1e+21], "seebeck_coefficient_microvolt_per_K": {"300 K": [752, 554, 356, 168], "600 K": [812, 613, 415, 216], "900 K": [844, 646, 447, 249]}, "seebeck_coefficient_with_scattering_by_density_of_states_microvolt_per_K": {"300 K": [703, 505, 310, 133], "600 K": [777, 578, 380, 184], "900 K": [813, 615, 417, 218]}, "seebeck_coefficient_by_axis_microvolt_per_K": {"best conducting": {"300 K": [755, 556, 359, 171], "600 K": [817, 618, 420, 222], "900 K": [849, 651, 452, 254]}, "second": {"300 K": [759, 561, 365, 177], "600 K": [810, 612, 413, 212], "900 K": [836, 637, 439, 239]}, "third": {"300 K": [736, 538, 339, 146], "600 K": [800, 602, 404, 208], "900 K": [844, 646, 448, 251]}}, "conductivity_over_relaxation_time_1e18_per_ohm_m_s": {"300 K": [0.0051, 0.051, 0.51, 5.1], "600 K": [0.0042, 0.042, 0.42, 4.0], "900 K": [0.0031, 0.031, 0.31, 2.9]}, "conductivity_over_relaxation_time_by_axis_1e18_per_ohm_m_s": {"best conducting": {"300 K": [0.0075, 0.075, 0.75, 7.4], "600 K": [0.0063, 0.063, 0.63, 6.0], "900 K": [0.0048, 0.048, 0.47, 4.5]}, "second": {"300 K": [0.0046, 0.046, 0.46, 4.7], "600 K": [0.0039, 0.039, 0.39, 3.7], "900 K": [0.0028, 0.028, 0.28, 2.6]}, "third": {"300 K": [0.0033, 0.033, 0.33, 3.0], "600 K": [0.0024, 0.024, 0.24, 2.2], "900 K": [0.0017, 0.017, 0.17, 1.6]}}, "fermi_level_below_the_valence_band_top_eV": {"300 K": [-0.16, -0.1, -0.04, 0.03], "600 K": [-0.38, -0.26, -0.14, -0.01], "900 K": [-0.62, -0.44, -0.27, -0.08]}, "conductivity_mass_in_electron_masses": {"300 K": [5.5, 5.5, 5.5, 5.6], "600 K": [6.7, 6.7, 6.7, 7.1], "900 K": [9.1, 9.1, 9.1, 9.6]}, "seebeck_mass_in_electron_masses": {"300 K": [7.4, 7.4, 7.4, 7.2], "600 K": [5.9, 5.9, 5.8, 5.5], "900 K": [5.0, 5.0, 5.0, 4.8]}, "highest_power_factor_over_relaxation_time_1e10_W_per_m_K2_s": {"300 K": 14, "600 K": 19, "900 K": 18}, "doping_at_that_power_factor_per_cm3": {"300 K": 1e+21, "600 K": 1e+21, "900 K": 1e+21}, "seebeck_coefficient_at_that_power_factor_microvolt_per_K": {"300 K": 168, "600 K": 216, "900 K": 249}, "gap_of_these_bands_eV": 5.46}, "structure": {"cell": {"a": 9.12, "b": 7.111, "c": 8.346, "beta": 118.08}, "sites": [["In", "4i", 0.1782, 0, 0.1925], ["Mo", "4i", 0.3617, 0, 0.7035], ["O", "4i", 0.2234, 0, 0.468], ["O", "4i", 0.4331, 0, 0.2636], ["O", "8j", 0.1721, 0.2986, 0.1957], ["F", "4i", 0.0833, 0, 0.9089]], "relaxed_in": "r²SCAN", "starting_structure": "a calculated one from the Alexandria database"}, "ground_state": {"method": "r²SCAN", "program": "dft", "energy_above_hull_meV_per_atom": 11, "magnetic_order": "none"}, "notes_on_the_results": {"notes": ["The holes are so heavy that they may hop rather than move in bands, which the calculation assumes.", "The bands are r²SCAN's, corrected by a fit to HSE06's own levels at 38 k-points. Near the edges the fit misses a point that is left out of it by about 2 meV, on average.", "The bands have a gap of 5.46 eV, against a gap of 4.39 eV in r²SCAN with spin–orbit coupling.", "Within 0.3 eV of their top, the valence bands have maxima at Γ (one valley), at Γ (one valley, 0.05 eV lower) and at a point near k = (0, 0.22, 0) (2 valleys, 0.21 eV lower). Here k is in the reciprocal axes of the conventional cell. Valleys with a barrier of under 15 meV between them count as one.", "The highest power factor is sought among the dopings of 10¹⁷ to 10²¹ per cm³ that give the coefficient the carriers' own sign, and leave the Fermi level within 0.5 eV of the gap. At 300, 600 and 900 K it is still rising at one of those limits."]}, "run_times": {"this_property": ["r²SCAN+SOC single point with band energies, 5 runs (14 atoms, 45 k-points): from 9 s (bands at 7 k-points) to 35 s (bands at 100 k-points) on 16 vCPUs (AMD EPYC), summing to 1.8 min.", "Gaussian-process model of a hybrid's correction to the bands, 3 runs: 1 to 2 s each on 4 vCPUs (Intel Xeon), summing to 5 s.", "HSE06+SOC single point with band energies, 2 runs (14 atoms, 16 k-points, light settings): 65 s (bands at 13 k-points) and 96 s (bands at 18 k-points) on 16 vCPUs (AMD EPYC).", "BoltzTraP2, band interpolation and Boltzmann transport (14 atoms, 16 bands, 215 irreducible k-points): 6 s on 4 vCPUs (Intel Xeon).", "BoltzTraP2, band interpolation and search for valleys (14 atoms, 16 bands, 215 irreducible k-points): 2 s on 4 vCPUs (Intel Xeon).", "Together these used 72 vCPU-minutes."]}}